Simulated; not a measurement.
{"material": "amorphous SiO₂/largely crystalline HfO₂ with an oxide layer of 50% W and 50% Yb, at 10.9×10¹⁴ cations/cm²", "family": "thinner and thicker dipole layers between amorphous silica and largely crystalline hafnia", "design": {"dopant": "Yb", "codopant": "W", "share": 50, "cations": 12}, "added_cations_1e14_per_cm2": {"W": 5.44, "Yb": 5.44}, "method": "Learned potentials made this structure. NEP89 quenched the two films, and PET-MAD relaxed them, and then, with every mass set to 25 u, melted the middle of the stack at 5000 K, held it at 3200 K for 4.5 ps, cooled it to 1400 K in 9 ps and then to 100 K, and relaxed it. r²SCAN in VASP at 420 eV (PAW, Γ point, dipole correction) then relaxed it for up to 12 steps, towards 0.12 eV/Å. Atoms tagged 0 stayed where the potentials put them, and those tagged 2 moved as one body. A threshold shift is the vacuum step of a blank, which is the same stack with a layer of HfO₂, less this stack's. The learned potential is poor for open 4f shells, so it melted Lu in place of Yb, and only the DFT relaxation tells the two apart. There Yb is trivalent, with its 4f electrons held in the core, so their levels are left out of the gap. Our DFT code has no PAW file of Eu, Gd or Yb with 4f in the core, so VASP calculated these cells. The undoped ones are our DFT code's. The blank's layer has as many cations as this one. What HSE06 adds to the blank is taken from a blank with eight. No cell was tested for whether bonds still join the silica to the hafnia.", "check_against_measurements": "At this dose the method failed its check. With La, Al and Y, mean shifts from the blank were 0.37 V off, where predicting no shift gives 0.29, though the three came out in the measured order. From the stack with no layer, which wasn't the check's zero, they were 0.20 V off. The measured values were interpolated or scaled from other doses, and the other elements and quantities are unchecked at this one. No measured shift was compared for W. No measured shift was compared for Yb.", "limits": "There is no silicon channel, gate metal or fixed charge, and the layer was put at the interface by hand. The potentials have no explicit long-range electrostatics. PET-MAD's energies favour large dipoles more than r²SCAN's do, so it probably exaggerates differences between layers. The slab's free faces can set its gap. The melt's height is fixed by an assumed volume for each oxide, which the added thickness mostly repeats.", "note": "This is one small glass. Its step scatters from glass to glass by 0.6 to 1.2 V, depending on the layer, so only the mean of many is a prediction. A state's shares are of its weight inside VASP's PAW spheres, and another division would give other shares.", "zero_of_the_shifts": "The blank only adds HfO₂ to HfO₂, which should shift nothing, yet its vacuum step lies 0.41 ± 0.05 V from that of the stack with no layer, for an unknown cause. So the zero of these shifts is unsure by about that much, and those from the blank were mostly more negative than the measured ones. This layer's mean shift is negative from the blank and positive from the stack with no layer, so the calculation doesn't show which way it moves a threshold.", "threshold_shift_of_all_cells_V": {"mean": -0.281, "standard_error": 0.092, "cells": 128, "mean_from_the_stack_with_no_layer": 0.129}, "r2SCAN": {"vacuum_step_hafnia_less_silica_eV": -2.287, "slab_gap_eV": 2.335, "highest_filled_state_shares": {"O": 0.82, "Si": 0.0, "Hf": 0.01, "Yb": 0.16, "W": 0.01}, "lowest_empty_state_shares": {"O": 0.2, "Si": 0.0, "Hf": 0.06, "Yb": 0.01, "W": 0.73}, "threshold_shift_V": 1.05, "largest_force_left_eV_per_angstrom": 0.219, "dopants": {"W": {"effective_coordination_number": 4.33, "oxygen_bond_angstrom": 1.823, "share_of_its_oxygens_on_Si": 0.12, "share_of_its_oxygens_on_Hf": 0.35}, "Yb": {"effective_coordination_number": 5.17, "oxygen_bond_angstrom": 2.199, "share_of_its_oxygens_on_Si": 0.29, "share_of_its_oxygens_on_Hf": 0.32}}, "Si_O_Si_bridges": 44, "oxygens_on_one_Si": 8, "O_O_bonds": 0}, "structure_from_the_learned_potentials": {"cell_angstrom": [10.5, 10.5, 32.0], "elements": "O Si O O Si Si O O O O O Si O Si O Si O O Si O O O O Si Si O Si O Si O Si O O O Si Si O O Si O O O Si O Si O Si Si Si O O O Si Si O O O Si O O O O O O O Si O O O O O O O O O Hf Hf O O O O O O O O Hf O O O O O O O Hf O O O O O O Hf Hf O O O O Hf O Hf Hf O O O Hf Hf O O O O Hf O O O Hf O Hf O O O Hf Hf Hf O Hf O Hf O Hf Hf Hf Hf O O Hf O O O Yb O O O W O O O W O Yb O O O O O W O Yb O O O W O W O Yb Yb O O O O W Yb O O", "tags": "100000110010011000101101101111001010101110010001001100001110001000001010212211122222122112221212211112211111122111121221112122222222221111221111111111111111111111111111111111111111111", "positions_angstrom": [[8.38, 9.514, 9.756], [5.124, 1.172, 6.376], [5.323, 3.706, 8.714], [8.865, 1.651, 6.079], [7.66, 2.62, 6.598], [10.136, 1.412, 7.049], [7.515, 3.839, 11.661], [3.703, 0.504, 10.532], [8.237, 4.099, 6.345], [4.528, 6.225, 8.72], [1.88, 0.815, 12.395], [8.641, 9.618, 8.206], [7.549, 8.554, 5.354], [3.424, 1.119, 11.995], [3.9, 2.652, 12.146], [0.167, 6.698, 8.74], [8.772, 8.165, 7.504], [3.753, 8.69, 9.181], [2.87, 9.986, 9.562], [9.89, 0.076, 7.927], [9.836, 3.983, 10.364], [7.057, 1.647, 12.952], [0.75, 8.021, 7.944], [9.712, 7.247, 11.714], [0.768, 0.272, 11.312], [2.434, 0.303, 8.24], [7.252, 8.799, 10.688], [8.286, 8.091, 11.759], [3.189, 4.1, 11.712], [3.296, 4.323, 10.109], [5.025, 7.752, 8.764], [9.002, 6.321, 5.535], [6.064, 1.913, 10.463], [10.246, 2.674, 8.078], [9.062, 4.302, 11.776], [6.013, 2.256, 8.911], [0.364, 7.677, 12.699], [3.163, 4.462, 7.316], [9.887, 2.485, 9.744], [1.623, 3.841, 12.084], [6.54, 9.836, 11.645], [3.552, 1.296, 5.996], [1.809, 5.321, 7.014], [4.22, 0.324, 13.2], [9.44, 5.14, 6.564], [1.423, 5.681, 8.567], [2.34, 0.419, 6.63], [0.811, 3.959, 13.483], [8.935, 7.883, 5.895], [7.305, 10.165, 7.481], [1.525, 9.625, 10.417], [9.781, 3.573, 13.046], [4.047, 4.688, 8.708], [1.264, 8.144, 6.395], [5.156, 1.198, 8.014], [0.493, 4.634, 6.294], [6.282, 7.876, 9.791], [7.289, 2.244, 11.458], [8.609, 1.772, 10.573], [9.471, 5.82, 8.041], [0.996, 1.225, 6.224], [10.416, 8.448, 5.491], [9.095, 5.832, 12.138], [2.024, 6.709, 6.148], [6.22, 2.295, 5.886], [6.49, 9.203, 6.433], [7.465, 2.416, 8.202], [5.609, 8.139, 7.288], [10.235, 7.153, 10.19], [2.268, 9.375, 6.107], [0.557, 1.52, 10.293], [5.518, 10.246, 5.698], [4.414, 5.009, 26.596], [5.593, 5.075, 23.022], [6.898, 10.258, 24.828], [8.373, 3.258, 26.215], [9.612, 6.549, 22.486], [2.779, 7.001, 20.834], [2.82, 10.053, 20.796], [1.648, 3.255, 24.829], [4.416, 8.507, 26.592], [6.895, 3.259, 24.833], [9.62, 3.267, 24.628], [4.416, 1.508, 26.593], [7.274, 1.37, 19.412], [5.783, 5.009, 25.123], [4.373, 10.26, 24.636], [0.212, 6.738, 20.889], [5.164, 7.326, 14.246], [1.648, 6.755, 24.832], [1.974, 1.503, 26.643], [9.668, 1.51, 26.581], [7.172, 5.532, 19.281], [0.535, 5.006, 25.114], [5.441, 10.267, 21.021], [7.228, 8.509, 26.644], [1.973, 5.003, 26.644], [0.433, 1.492, 23.058], [1.034, 8.43, 19.014], [3.115, 1.724, 22.036], [6.978, 7.865, 15.1], [0.538, 8.504, 25.112], [4.37, 6.76, 24.637], [5.495, 1.448, 23.022], [5.405, 8.51, 22.966], [5.404, 6.738, 21.014], [1.83, 1.304, 20.433], [8.557, 1.812, 22.179], [6.532, 8.515, 21.232], [0.538, 1.504, 25.112], [7.229, 1.507, 26.643], [8.614, 4.669, 21.931], [1.976, 0.672, 18.406], [9.644, 10.474, 22.49], [4.398, 3.244, 22.537], [1.974, 8.506, 26.643], [3.181, 4.812, 22.138], [6.897, 6.758, 24.833], [1.651, 10.256, 24.826], [10.002, 3.218, 22.44], [7.796, 7.052, 21.898], [2.847, 8.541, 22.795], [9.667, 5.01, 26.589], [6.825, 1.332, 21.223], [9.668, 8.507, 26.584], [8.374, 6.756, 26.216], [4.368, 3.264, 24.638], [9.621, 6.759, 24.627], [7.226, 5.008, 26.646], [3.119, 3.254, 26.222], [8.374, 10.257, 26.213], [5.785, 1.508, 25.121], [9.624, 10.259, 24.627], [3.12, 10.254, 26.219], [0.037, 8.524, 22.815], [6.767, 5.197, 21.305], [7.909, 9.911, 21.719], [4.006, 6.779, 22.466], [3.12, 6.754, 26.222], [5.786, 8.509, 25.121], [4.038, 10.275, 22.469], [0.425, 5.005, 22.992], [0.775, 3.094, 20.838], [1.491, 8.51, 21.146], [1.466, 0.097, 15.65], [5.936, 3.299, 21.171], [9.281, 9.9, 17.876], [3.016, 6.197, 14.312], [3.859, 4.863, 16.015], [6.878, 1.176, 16.138], [3.925, 1.865, 16.271], [4.45, 8.877, 13.377], [9.512, 0.603, 14.681], [1.158, 5.3, 14.259], [0.327, 10.443, 20.883], [0.34, 1.452, 15.522], [9.018, 7.086, 18.151], [0.387, 9.065, 14.208], [3.634, 2.379, 19.324], [8.659, 8.55, 14.417], [1.192, 2.742, 14.527], [2.8, 8.505, 14.029], [3.761, 5.254, 12.638], [3.536, 5.899, 17.402], [2.431, 5.142, 18.599], [5.605, 1.405, 14.678], [0.296, 8.139, 16.191], [4.329, 8.263, 11.806], [2.757, 7.182, 16.538], [10.212, 8.416, 17.823], [6.812, 8.561, 16.892], [3.626, 1.248, 17.928], [4.852, 0.021, 18.157], [7.113, 0.079, 17.806], [1.685, 5.166, 20.629], [10.37, 2.077, 17.052], [6.945, 8.318, 19.266], [7.211, 6.19, 16.366], [10.084, 10.247, 12.245], [7.04, 6.87, 18.065], [8.089, 10.206, 13.098], [5.111, 6.564, 18.053], [6.089, 9.652, 14.335]]}, "structure_after_r2SCAN": {"cell_angstrom": [10.5, 10.5, 32.0], "elements": "O Si O O Si Si O O O O O Si O Si O Si O O Si O O O O Si Si O Si O Si O Si O O O Si Si O O Si O O O Si O Si O Si Si Si O O O Si Si O O O Si O O O O O O O Si O O O O O O O O O Hf Hf O O O O O O O O Hf O O O O O O O Hf O O O O O O Hf Hf O O O O Hf O Hf Hf O O O Hf Hf O O O O Hf O O O Hf O Hf O O O Hf Hf Hf O Hf O Hf O Hf Hf Hf Hf O O Hf O O O Yb O O O W O O O W O Yb O O O O O W O Yb O O O W O W O Yb Yb O O O O W Yb O O", "tags": "100000110010011000101101101111001010101110010001001100001110001000001010212211122222122112221212211112211111122111121221112122222222221111221111111111111111111111111111111111111111111", "positions_angstrom": [[8.298, 9.564, 9.767], [5.124, 1.172, 6.376], [5.323, 3.706, 8.714], [8.865, 1.651, 6.079], [7.66, 2.62, 6.598], [10.136, 1.412, 7.049], [7.728, 3.811, 11.777], [3.801, 0.483, 10.513], [8.237, 4.099, 6.345], [4.528, 6.225, 8.72], [2.059, 0.716, 12.437], [8.641, 9.618, 8.206], [7.549, 8.554, 5.354], [3.605, 1.07, 12.01], [4.015, 2.618, 12.109], [0.167, 6.698, 8.74], [8.772, 8.165, 7.504], [3.753, 8.69, 9.181], [2.92, 10.002, 9.545], [9.89, 0.076, 7.927], [9.998, 4.008, 10.454], [7.29, 1.523, 12.866], [0.75, 8.021, 7.944], [9.862, 7.273, 11.732], [0.915, 0.324, 11.297], [2.434, 0.303, 8.24], [7.29, 8.71, 10.712], [8.438, 8.13, 11.757], [3.336, 4.08, 11.705], [3.312, 4.31, 10.105], [5.025, 7.752, 8.764], [9.002, 6.321, 5.535], [6.191, 1.94, 10.472], [10.246, 2.674, 8.078], [9.264, 4.33, 11.892], [6.013, 2.256, 8.911], [0.579, 7.714, 12.631], [3.163, 4.462, 7.316], [10.034, 2.538, 9.756], [1.789, 3.871, 12.152], [6.509, 9.559, 11.839], [3.552, 1.296, 5.996], [1.809, 5.321, 7.014], [4.51, 0.294, 13.133], [9.44, 5.14, 6.564], [1.423, 5.681, 8.567], [2.34, 0.419, 6.63], [1.075, 4.046, 13.592], [8.935, 7.883, 5.895], [7.305, 10.165, 7.481], [1.582, 9.648, 10.393], [10.013, 3.705, 13.201], [4.047, 4.688, 8.708], [1.264, 8.144, 6.395], [5.156, 1.198, 8.014], [0.493, 4.634, 6.294], [6.316, 7.839, 9.778], [7.464, 2.248, 11.425], [8.745, 1.794, 10.499], [9.471, 5.82, 8.041], [0.996, 1.225, 6.224], [10.416, 8.448, 5.491], [9.229, 5.878, 12.208], [2.024, 6.709, 6.148], [6.22, 2.295, 5.886], [6.49, 9.203, 6.433], [7.465, 2.416, 8.202], [5.609, 8.139, 7.288], [10.252, 7.164, 10.18], [2.268, 9.375, 6.107], [0.735, 1.615, 10.33], [5.518, 10.246, 5.698], [5.241, 4.846, 26.478], [6.441, 4.897, 22.916], [7.726, 10.095, 24.71], [9.2, 3.095, 26.097], [10.436, 6.387, 22.382], [3.606, 6.828, 20.736], [3.629, 9.909, 20.739], [2.476, 3.092, 24.711], [5.243, 8.344, 26.474], [7.723, 3.096, 24.714], [10.448, 3.104, 24.51], [5.244, 1.345, 26.475], [8.03, 1.16, 19.299], [6.611, 4.846, 25.005], [5.201, 10.097, 24.518], [1.05, 6.573, 20.81], [5.643, 7.271, 14.006], [2.476, 6.592, 24.714], [2.801, 1.34, 26.525], [10.496, 1.347, 26.463], [7.944, 5.358, 19.161], [1.362, 4.842, 24.996], [6.263, 10.088, 20.938], [8.055, 8.346, 26.526], [2.8, 4.84, 26.526], [1.256, 1.329, 22.946], [1.75, 8.286, 18.914], [3.959, 1.549, 22.025], [7.385, 7.789, 15.018], [1.365, 8.341, 24.994], [5.197, 6.597, 24.519], [6.354, 1.292, 22.921], [6.24, 8.339, 22.874], [6.238, 6.577, 20.935], [2.611, 1.15, 20.473], [9.407, 1.636, 22.03], [7.372, 8.352, 21.137], [1.366, 1.341, 24.993], [8.056, 1.344, 26.524], [9.445, 4.519, 21.829], [2.635, 0.545, 18.438], [10.458, 10.303, 22.39], [5.263, 3.078, 22.426], [2.801, 8.343, 26.525], [4.042, 4.635, 22.024], [7.725, 6.595, 24.715], [2.478, 10.093, 24.708], [10.798, 3.061, 22.346], [8.626, 6.883, 21.793], [3.687, 8.363, 22.682], [10.494, 4.847, 26.47], [7.654, 1.147, 21.116], [10.496, 8.344, 26.466], [9.202, 6.593, 26.098], [5.196, 3.1, 24.52], [10.448, 6.596, 24.509], [8.054, 4.845, 26.528], [3.946, 3.091, 26.104], [9.202, 10.094, 26.095], [6.613, 1.344, 25.003], [10.451, 10.096, 24.509], [3.948, 10.091, 26.101], [0.878, 8.354, 22.725], [7.608, 5.042, 21.176], [8.727, 9.747, 21.636], [4.841, 6.61, 22.355], [3.948, 6.591, 26.104], [6.614, 8.346, 25.003], [4.874, 10.099, 22.372], [1.245, 4.842, 22.893], [1.588, 2.944, 20.786], [2.319, 8.34, 21.037], [1.908, 0.117, 15.619], [6.798, 3.13, 21.079], [9.95, 9.717, 17.731], [3.445, 6.246, 14.269], [4.463, 4.853, 15.821], [7.38, 1.161, 16.025], [4.431, 1.834, 16.287], [4.89, 8.829, 13.16], [9.928, 0.53, 14.654], [1.567, 5.373, 14.326], [1.142, 10.242, 20.819], [0.712, 1.424, 15.552], [9.759, 6.921, 17.964], [0.819, 9.122, 14.091], [4.355, 2.224, 19.379], [9.04, 8.528, 14.395], [1.482, 2.811, 14.606], [3.27, 8.52, 14.001], [4.014, 5.203, 12.597], [4.24, 5.794, 17.309], [3.177, 4.95, 18.502], [5.962, 1.302, 14.676], [0.996, 8.056, 15.996], [4.41, 8.088, 11.69], [3.448, 7.169, 16.583], [10.954, 8.274, 17.666], [7.348, 8.413, 16.86], [4.276, 1.13, 17.932], [5.534, -0.1, 18.054], [7.795, -0.024, 17.619], [2.506, 4.994, 20.542], [10.722, 1.919, 17.139], [7.758, 8.144, 19.194], [7.857, 6.103, 16.206], [10.223, 10.28, 12.19], [7.787, 6.721, 17.942], [8.355, 10.149, 13.126], [5.845, 6.356, 17.987], [6.452, 9.617, 14.407]]}, "run_times": ["melt and quench of 2 cells with the learned potential PET-MAD, 64 runs (183 atoms): 2,363 to 5,221 s each on 4 vCPUs (AMD EPYC, Intel Xeon).", "r²SCAN relaxation in VASP, 128 runs (183 atoms): 1,918 to 6,652 s each on 16 vCPUs (AMD EPYC, Intel Xeon).", "HSE06 single point in VASP, 4 runs (183 atoms): 1,917 to 3,871 s each on 16 vCPUs (AMD EPYC)."]}